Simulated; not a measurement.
{"formula": "Cu2CdGeTe4", "space_group": "I-42m", "property": "point defect", "of": {"defect": "interstitial H"}, "method": {"name": "r²SCAN+rVV10 supercell at one k-point, searched from several starting structures in PBEsol, corrected for its size, and set against HSE06's band edges", "program": "VASP 6.6.1, with our DFT code for the band edges and the permittivity, and pydefect 0.10.1 for the correction", "known_error": "Hydrogen's levels were 0.07 eV from measured ones on average in eight semiconductors; formation energies were 0.5 eV off for Schottky and Frenkel pairs, nearly all in halides, and a like calculation of neutral oxygen vacancies was 0.8 eV off."}, "notes": ["Charges from +1 to −1 were calculated, in a supercell of 48 atoms whose images lie 11.4 Å apart. There, at one mean-value k-point, away from Γ, VASP relaxed eleven defect structures with PBEsol, and then, with r²SCAN+rVV10, the best at each charge that the defect held. A relaxation stops, often at its first step in the second functional, once it is predicted to gain under 4 meV more in the first or 8 meV in the second, and that gain is counted. One that runs out of steps may have up to 50 meV left. The size correction (after Kumagai and Oba) uses a static permittivity of 13.0 to 13.9 by axis, from our DFT code's perturbation theory with r²SCAN. That functional gives this crystal a direct gap of only 0.22 eV, so the permittivity is a rough one, from a coarse k-mesh that avoids the points of high symmetry.", "H₂ is taken as no richer than at 1000 K and 1 bar, and all else is at 0 K.", "Only its likeliest places were calculated, so a lower one may have been missed. Only the nearest neighbours are listed, so longer bonds may be left out.", "The remaining notes are on the crystal's structure and ground state.", "r²SCAN+rVV10 puts Cu's and Ag's filled d levels too high, so such a compound's gap is typically 0.6 to 1.1 eV too narrow, and can close.", "With spin–orbit coupling a gap in r²SCAN+rVV10 is usually too narrow, so it needn't be nearer the real one than the gap without."], "values": {"host_band_gap_eV": 0.68, "stable_charges": [1, 0], "transition_levels": [{"charges": "+1/0", "above_valence_band_eV": 0.67, "below_conduction_band_eV": 0.02, "kind": "shallow donor"}], "formation_energy_with_fermi_level_at_valence_band_top_eV": {"+1": 1.4, "0": 2.07, "-1": 2.87}, "formation_energy_with_fermi_level_in_mid_gap_eV": 1.74, "growth_for_these_energies": {"favours_the_defect": "most", "chemical_potentials_from_elements_at_0_K_eV": {"H": -0.71}, "in_equilibrium_with": ["H₂ gas at 1000 K and 1 bar"]}}, "structure": {"cell": {"a": 6.151, "c": 11.914}, "sites": [["Cu", "4d", 0, 0.5, 0.25], ["Cd", "2a", 0, 0, 0], ["Ge", "2b", 0, 0, 0.5], ["Te", "8i", 0.2359, 0.2359, 0.3623]], "relaxed_in": "r²SCAN+rVV10", "starting_structure": "a calculated one from the Materials Project"}, "ground_state": {"method": "r²SCAN+rVV10", "program": "our DFT code", "energy_above_hull_meV_per_atom": 13, "magnetic_order": "none"}, "notes_on_the_results": {"notes": ["Aligned by the mean electrostatic potential, HSE06's valence-band top lies 0.39 eV below r²SCAN+rVV10's, and its conduction-band bottom 0.13 eV above r²SCAN+rVV10's, whose gap is 0.16 eV with the supercell's settings. Spin–orbit coupling is left out, and may narrow that gap by up to a few tenths of an eV. Unless it is said below, a deep level stays put while those edges move, so its depth changes by that edge's shift.", "The level (+1/0) is shallow: no deeper state of its electron was found by a search that began in PBEsol, and a hydrogen-like model with a calculated band mass of 0.21 free-electron masses binds it by roughly 0.016 eV. No negative state was found to be stable in the gap (though the crossing (+1/−1) lies only 0.05 eV inside the conduction band).", "At a charge of +1, it has 1 Cu at 1.73 Å and 1 Te at 1.76 Å.", "At a charge of −1 it or the atoms near it can rearrange, but the best such structure that was found misses being stable by 0.12 eV where it comes nearest: it has 1 Ge at 1.62 Å and 1 Te at 1.95 Å, and one Te atom has moved 0.8 Å away from it."]}, "run_times": {"this_property": ["Our DFT code, r²SCAN single point, 2 runs (8 atoms): 18 s (75 k-points) and 19 s (200 k-points) on 4 vCPUs (Intel Xeon).", "Our DFT code, r²SCAN single point with band energies, 5 runs (8 atoms): from 10 s (5×5×5 k-mesh, bands at 7 k-points) to 24 s (75 k-points, bands at 4 k-points) on 4 vCPUs, summing to 88 s.", "Our DFT code, HSE06 single point with band energies, 2 runs (8 atoms, 75 k-points): 49 s (bands at 3 k-points) and 61 s (bands at 1 k-point) on 16 vCPUs.", "Our DFT code, HSE06 single point (8 atoms, 75 k-points): 29 s on 16 vCPUs (AMD EPYC).", "Our DFT code, r²SCAN DFPT permittivity and Born charges with their ground state (8 atoms, 32 k-points): 5.6 min on 4 vCPUs (AMD EPYC 9R45).", "Our DFT code, r²SCAN DFPT Γ-point phonons with their ground state (8 atoms, 32 k-points): 66 min on 4 vCPUs (AMD EPYC 7R43).", "pydefect, finite-size charge corrections, 11 runs: 2 to 3 s each on 4 vCPUs, summing to 27 s.", "Its runs, timed or not, include those on the perfect crystal, and any on an element, but not those behind its hull of competing phases."]}}